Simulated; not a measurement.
{"formula": "TlV5S8", "space_group": "Cm", "property": "infrared spectrum", "method": {"name": "r²SCAN, from the harmonic vibrations at Γ and the Born charges, with those charges from Berry phases, and with the electronic permittivity in HSE06", "program": "dft", "known_error": "In our tests of r²SCAN on 200 measured infrared and Raman lines of 41 crystals, half of the frequencies were within 1.6% and nine in ten within 7%, soft ones worst, but no intensity was compared with a measurement; none of those tests was on a magnet."}, "notes": ["By symmetry, the optical modes are 26A′ + 13A″, seen in both Raman and infrared spectra.", "Only a few kinds of bond are examined in naming a mode's motion, so it may also stretch others.", "The magnetic order has less symmetry than the atoms, and the modes are averaged over its domains, so any splitting that it causes is left out.", "The lines are at their harmonic, transverse frequencies. Stability away from Γ wasn't calculated. Intensities are areas, averaged over directions and for a mole of the formula as it's written. A relative one has the largest as 100. Brackets give the direction of the field that is absorbed. Only the main shares of the kinetic energy are given.", "The values leave out spin–orbit coupling.", "The remaining notes are on the crystal's structure and ground state.", "r²SCAN can choose the wrong magnetic order, or give one to a crystal that really has none."], "caution": "Some of these results are doubtful; see the notes after them.", "structure": {"cell": {"a": 17.69, "b": 3.495, "c": 8.598, "beta": 105.21}, "sites": [["Tl", "2a", 0, 0, 0], ["V", "2a", 0.1534, 0, 0.4715], ["V", "2a", 0.2067, 0, 0.8414], ["V", "2a", 0.4902, 0, 0.4981], ["V", "2a", 0.7841, 0, 0.1401], ["V", "2a", 0.8462, 0, 0.5097], ["S", "2a", 0.0718, 0, 0.6522], ["S", "2a", 0.2594, 0, 0.3322], ["S", "2a", 0.3327, 0, 0.0032], ["S", "2a", 0.4116, 0, 0.6785], ["S", "2a", 0.5799, 0, 0.3169], ["S", "2a", 0.6586, 0, 0.9797], ["S", "2a", 0.7372, 0, 0.6525], ["S", "2a", 0.9214, 0, 0.3272]], "relaxed_in": "r²SCAN", "starting_structure": "a measured one from the Crystallography Open Database"}, "values": {"infrared_active_lines": 39, "strongest_line_cm-1": null}, "ground_state": {"method": "r²SCAN", "program": "dft", "energy_above_hull_meV_per_atom": 0, "magnetic_order": "ferrimagnetic"}, "notes_on_the_results": {"notes": ["Those differ slightly, which adds to the error of any difference between the runs, and can by itself fail a check.", "For one entry of the Born tensor of the site V5, r²SCAN gives −0.36 e and HSE06 gives 2.55 e. So large a difference is rare in our runs, and either calculation's Born charges may be far off, as may any figure that rests on them.", "In our tests HSE06's electronic permittivity was 5% below the measured one in MnO, and 7 to 25% below PBEsol+U's in four oxides. In r²SCAN the gap is only 0.29 eV, under the 0.3 eV that we ask of an infrared spectrum. So the spectrum's numbers are only as calculated, and none but the number of lines counts as a value.", "The Born charges, as means over directions and each element's atoms, are 2.50 for Tl, 1.50 for V and −1.25 for S. A line's dipole needn't follow from the mean Born charges, since their principal values run from 1.98 to 3.09 for Tl, from −0.36 to 3.17 for V and from −3.43 to 0.75 for S.", "The remaining notes are on the crystal's structure and ground state.", "Its volume ends 8% larger than in the measured structure from which it began, which is beyond the usual error.", "The crystal's relaxation began in space group C2 with 14 atoms in the primitive cell, and didn't keep that symmetry.", "Calculated moments can open a gap as narrow as this crystal's in one that is really a metal, as r²SCAN's do in TaSe₂, though a real gap may also be wider."]}, "run_times": {"this_property": ["r²SCAN finite-difference Γ-point phonons with their ground state (14 atoms, 176 k-points, spin-polarised): 48 min on 16 vCPUs (Intel Xeon).", "r²SCAN single point with Berry-phase polarisation, 85 runs (14 atoms, 220 k-points, spin-polarised): 28 s to 2.0 min each on 16 vCPUs, summing to 77 min.", "HSE06 single point (14 atoms, 36 k-points, spin-polarised): 75 s on 16 vCPUs (AMD EPYC).", "HSE06 DFPT permittivity and Born charges with their ground state (14 atoms, 36 k-points, further k-points of its own for the field's response, spin-polarised): 35 min on 32 vCPUs (Intel Xeon).", "r²SCAN finite-difference Γ-point phonons with their ground state (14 atoms, 648 k-points, spin-polarised): 4.3 h on 16 vCPUs (Intel Xeon).", "Together these used 120 vCPU-hours."]}}